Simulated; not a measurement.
{"formula": "AuGe2S2", "space_group": "C2/m", "property": "electric field gradients and quadrupole couplings", "method": {"name": "r²SCAN+rVV10", "program": "dft", "known_error": "These runs use's own PAW data, which differ from the ground state's."}, "notes": ["The gradients are for atoms at rest. Vzz is the tensor's principal value of largest size. A coupling is the size of eQVzz/h, for the isotope's tabulated quadrupole moment Q (Stone, IAEA, INDC(NDS)-0833, 2021). A site's number counts its element's sites in the structure's order.", "Spin–orbit coupling is left out, which can move the gradients at and beside Au. In our tests it moved some heavy elements' by next to nothing, and Bi's in Bi₂Se₃ by over half."], "caution": "Some of these results are doubtful; see the notes after them.", "values": {"sites": {"Au": {"Vzz_1e21_V_per_m2": -34.9, "asymmetry": 0.01, "Vzz_axis": "towards a neighbouring Ge", "isotope": "197Au", "quadrupole_coupling_size_MHz": 462, "highest_NQR_line_MHz": 231}, "Ge1": {"Vzz_1e21_V_per_m2": -11.9, "asymmetry": 0.84, "isotope": "73Ge", "quadrupole_coupling_size_MHz": 56.2, "highest_NQR_line_MHz": 8.8}, "Ge2": {"Vzz_1e21_V_per_m2": -6.88, "asymmetry": 0.83, "isotope": "73Ge", "quadrupole_coupling_size_MHz": 32.6, "highest_NQR_line_MHz": 5.12}, "S1": {"Vzz_1e21_V_per_m2": -5.62, "asymmetry": 0.16, "isotope": "33S", "quadrupole_coupling_size_MHz": 9.44, "highest_NQR_line_MHz": 4.74}, "S2": {"Vzz_1e21_V_per_m2": -16.0, "asymmetry": 0.32, "isotope": "33S", "quadrupole_coupling_size_MHz": 26.9, "highest_NQR_line_MHz": 13.7}}}, "structure": {"cell": {"a": 21.173, "b": 3.397, "c": 5.98, "beta": 102.07}, "sites": [["Au", "4i", 0.2251, 0, 0.3044], ["Ge", "4i", 0.1172, 0, 0.4096], ["Ge", "4i", 0.3133, 0, 0.0701], ["S", "4i", 0.1097, 0, 0.7981], ["S", "4i", 0.4491, 0, 0.7237]], "relaxed_in": "r²SCAN+rVV10", "starting_structure": "a calculated one from the Alexandria database"}, "ground_state": {"method": "r²SCAN+rVV10", "program": "dft", "energy_above_hull_meV_per_atom": 54, "magnetic_order": "none"}, "notes_on_the_results": {"notes": ["By Löwdin's projections in the DFT code, Au's d orbitals hold 9.61 electrons, and dxy + dx²−y² − (dxz + dyz)/2 − dz² is +0.11, with z along the axis of Vzz. These counts move charge from anions to cations, so they compare only between sites with like neighbours, and to about 0.03 electron. A positive imbalance makes Vzz more positive, but uneven p orbitals, which aren't counted, often outweigh it.", "The gradient at Au is less sure than the known error says. Those of linear gold(I) were 11 to 38% too small, and those of square-planar gold(III) up to 1.9 mm/s off, most of all where the measured one is near zero.", "At Ge1, Ge2, S1 and S2, a coarser mesh of k-points may change the gradient by up to a quarter, or by 0.04 × 10²¹ V/m² where it is small.", "Where the asymmetry is near 1, Vzz's sign and axis say little."]}, "run_times": {"this_property": ["r²SCAN+rVV10 single point with electric field gradients (10 atoms, 1,980 k-points): 43 s on 16 vCPUs (Intel Xeon).", "r²SCAN+rVV10 single point with electric field gradients on a coarser k-mesh as a check (10 atoms, 960 k-points): 58 s on 4 vCPUs (Intel Xeon).", "r²SCAN+rVV10 single point (10 atoms, 480 k-points): 23 s on 16 vCPUs (AMD EPYC).", "Together these used 21 vCPU-minutes."]}}